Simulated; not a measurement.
{"formula": "KCuNpS3", "space_group": "Cmcm", "property": "surface energy and band edges", "of": {"face": "(0 1 0)", "termination": "K, with 2 S at 1.67 Å beneath it as cut"}, "method": {"name": "r²SCAN on a slab", "program": "dft", "known_error": "Magnets with a gap are untested, and on ten faces of other crystals ionisation energies were on average 0.8 eV too low in r²SCAN and 0.4 eV off in HSE06, and up to 1.7 and 1.1 too low."}, "notes": ["The slab was started in the crystal's magnetic order, and no other was tried at the face.", "Its f electrons can settle in other orbitals than the crystal's, which isn't checked directly. In our tests that moved a metal's surface energy by about 0.1 J/m², and made an oxide's far too high.", "The moments are sizes, for each element's outermost atoms, however deep those lie. Each is within a sphere whose radius is about 0.4 of its atom's shortest bond, so a change in that bond at the face changes the value by that alone.", "The cut parts a slightly buckled plane of atoms, and a face that ends in the whole plane can have very different values.", "The cut breaks 19.5 K–S (3.33 Å) bonds per nm², for the two new faces together.", "The slab's atoms weren't shaken in DFT, so any distortion that orders the orbitals at the face may have been missed. In our tests with a U on six faces whose ions have a choice of orbitals, shaking lowered two surface energies, by 12 and 23%.", "The slab is bare and stoichiometric. A learned potential (PET-OMat) chose its cut and starting positions, from which r²SCAN relaxed it, with its middle held. A reconstruction may have been missed.", "The remaining notes are on the crystal's structure and ground state.", "A partly filled 5f shell has several states in r²SCAN, and a calculation can end in one that is up to 0.1 eV per atom above the lowest, with another gap and another ranking of the magnetic orders.", "The ground state's moments on neptunium are the spins alone, without the orbital moments that spin–orbit coupling brings. The real moments on neptunium, and their order, may be quite different, or they may vanish.", "r²SCAN puts the filled 5f levels of neptunium too high and the empty ones too low, so the real gap may be much wider than r²SCAN's.", "r²SCAN can choose the wrong magnetic order, or give one to a crystal that really has none."], "caution": "The crystal's structure or ground state is in some doubt; see the notes after the results.", "structure": {"cell": {"a": 3.982, "b": 13.916, "c": 10.31}, "sites": [["K", "4c", 0, 0.2569, 0.25], ["Cu", "4c", 0, 0.5329, 0.25], ["Np", "4a", 0, 0, 0], ["S", "4c", 0, 0.939, 0.25], ["S", "8f", 0, 0.3768, 0.5644]], "relaxed_in": "r²SCAN", "starting_structure": "a measured one from the Crystallography Open Database", "slab": {"atoms": 36, "thickness_A": 20.9, "surface_cell": {"a": 3.98, "b": 10.31, "gamma": 90.0}}}, "values": {"surface_energy_J_per_m2": 0.44, "ionisation_energy_eV": 3.08, "electron_affinity_eV": 2.15, "gap_at_face_eV": 0.93, "tensile_surface_stress_averaged_over_directions_N_per_m": -0.3, "outer_atoms_move_out_from_slab_middle_A": {"K": -0.45}, "moment_within_spheres_of_topmost_atoms_μB": {"Np": 2.95}, "their_moment_within_spheres_in_the_crystal_μB": {"Np": 2.98}}, "ground_state": {"method": "r²SCAN", "program": "dft", "energy_above_hull_meV_per_atom": 0, "magnetic_order": "ferromagnetic", "kind_of_order_is_decided_in_this_method": false}, "notes_on_the_results": {"notes": ["A calculation of the band edges in HSE06 failed.", "The values leave out spin–orbit coupling, which takes the crystal's gap from 0.93 to 0.85 eV, and can move both band edges.", "Another cut of this face gives 0.35 J/m².", "The remaining notes are on the crystal's structure and ground state.", "The magnetic order is undecided, since the states that were compared may fill their orbitals differently.", "An earlier run with moments ended about 31 meV per atom below the ground state that is given, in a state of the electrons that the final runs didn't find again. So the crystal's energy is probably too high by about that, and the differences between its magnetic orders are in doubt."]}, "run_times": {"this_property": ["The learned potential PET-OMat, first guess at the structure, which DFT may not use (12 atoms): 10 s on 4 vCPUs (AMD EPYC).", "The learned potential PET-OMat, screening and relaxations of candidate slabs, 3 runs (at most 96 atoms): from 44 s (1 face) to 5.4 min (14 faces) on 16 vCPUs (AMD EPYC), summing to 7.0 min.", "r²SCAN relaxation in a fixed cell, 9 runs (spin-polarised, cell with vacuum): from 4.7 min (24 atoms, 18 k-points, 4 steps) to 67 min (48 atoms, 30 k-points, 4 steps) on 16 vCPUs (AMD EPYC), summing to 3.3 h.", "r²SCAN relaxation in a fixed cell (36 atoms, 12 k-points, spin-polarised, cell with vacuum, 6 steps): 55 min on 32 vCPUs (AMD EPYC).", "r²SCAN single point, 11 runs (spin-polarised): from 2.1 min (24 atoms, 24 k-points, cell with vacuum) to 90 min (48 atoms, 56 k-points, cell with vacuum) on 16 vCPUs, summing to 3.3 h.", "r²SCAN single point, 4 runs (spin-polarised): from 2.4 min (12 atoms, 120 k-points) to 5.7 min (24 atoms, 10 k-points, cell with vacuum) on 4 vCPUs (AMD EPYC), summing to 16 min.", "r²SCAN single point (36 atoms, 56 k-points, spin-polarised, cell with vacuum): 37 min on 32 vCPUs (Intel Xeon).", "r²SCAN single point with band energies, 3 runs (36 atoms, spin-polarised, cell with vacuum): from 5.0 min to 21 min (both of those: 24 k-points, bands at 21 k-points) on 16 vCPUs (AMD EPYC), summing to 45 min.", "r²SCAN single point with band energies, 2 runs (12 atoms, bands at 1 k-point, spin-polarised): 57 s (24 k-points) and 5.6 min (96 k-points) on 4 vCPUs (AMD EPYC).", "HSE06 single point with band energies, 2 runs (12 atoms, 24 k-points, bands at 3 k-points, spin-polarised): 4.9 to 5.0 min each on 16 vCPUs (AMD EPYC).", "PBEsol+U single point, 2 runs (12 atoms, 12 k-points, spin-polarised): 11 to 27 s each on 4 vCPUs (AMD EPYC).", "PBEsol+U search for the lowest filling of the orbitals (12 atoms, 12 k-points, spin-polarised, light settings): 2.3 min on 4 vCPUs (AMD EPYC).", "HSE06 single point, with its SCF unconverged, 6 runs (24 atoms, spin-polarised, cell with vacuum): from 3.5 min (15 k-points) to 6.9 min (10 k-points) on 16 vCPUs (AMD EPYC), summing to 31 min.", "r²SCAN relaxation in a fixed cell, with its SCF unconverged (36 atoms, 12 k-points, spin-polarised, cell with vacuum, 4 steps): 20 min on 16 vCPUs (AMD EPYC).", "r²SCAN single point, with its SCF unconverged (36 atoms, 56 k-points, spin-polarised, cell with vacuum): 29 min on 16 vCPUs (AMD EPYC).", "Together these used 193 vCPU-hours.", "These runs were for 5 cuts of its faces together."]}}